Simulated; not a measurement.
{"formula": "Ba2ZnGe2O7", "space_group": "P-42_1m", "property": "point defect", "of": {"defect": "Zn on Ba's site"}, "method": {"name": "r²SCAN supercell at one k-point, searched from several starting structures in PBEsol, corrected for its size, and set against HSE06's band edges", "program": "VASP 6.6.1, with our DFT code for the band edges and the permittivity, and pydefect 0.10.1 for the correction", "known_error": "This sort of defect wasn't checked systematically, but donors' levels deeper than 0.1 eV were 0.4 eV from measured ones on average, and anion vacancies' 0.6 eV; formation energies were 0.5 eV off for Schottky and Frenkel pairs, nearly all in halides, and a like calculation of neutral oxygen vacancies was 0.8 eV off."}, "notes": ["Charges from +2 to −2 were calculated, in a supercell of 48 atoms whose images lie 10.1 Å apart. There, at one mean-value k-point, away from Γ, VASP relaxed 19 defect structures with PBEsol, and then, with r²SCAN, the best at each charge that the defect held. A relaxation stops, often at its first step in the second functional, once it is predicted to gain under 4 meV more in the first or 8 meV in the second, and that gain is counted. One that runs out of steps may have up to 50 meV left. The size correction (after Kumagai and Oba) uses a static permittivity of 7.9 to 9.5 by axis.", "An electron that might trap itself beside it wasn't sought. Only the nearest neighbours are listed, so longer bonds may be left out.", "The remaining notes are on the crystal's structure and ground state.", "The gap in r²SCAN is typically 20 to 30% too narrow, by our tests."], "caution": "Some of these results are doubtful; see the notes after them.", "values": {"stable_charges": null, "transition_levels": null, "formation_energy_with_fermi_level_at_valence_band_top_eV": null, "formation_energy_with_fermi_level_in_mid_gap_eV": null}, "structure": {"cell": {"a": 8.364, "c": 5.574}, "sites": [["Ba", "4e", 0.1652, 0.6652, 0.4924], ["Zn", "2a", 0, 0, 0], ["Ge", "4e", 0.3587, 0.8587, 0.0387], ["O", "2c", 0, 0.5, 0.8421], ["O", "4e", 0.3614, 0.8614, 0.7295], ["O", "8f", 0.0798, 0.183, 0.8134]], "relaxed_in": "r²SCAN", "starting_structure": "a calculated one from the Materials Project"}, "ground_state": {"method": "r²SCAN", "program": "our DFT code", "energy_above_hull_meV_per_atom": 0, "magnetic_order": "none"}, "notes_on_the_results": {"notes": ["The band edges are HSE06's, by our DFT code, 5.0 eV apart. Aligned by the mean electrostatic potential, HSE06's valence-band top lies 0.92 eV below r²SCAN's, and its conduction-band bottom 0.37 eV above r²SCAN's, whose gap is 3.75 eV with the supercell's settings. Unless it is said below, a deep level stays put while those edges move, so its depth changes by that edge's shift.", "The defect's levels aren't settled, since at a charge of +2 the whole cell rearranged. Started from the same rearrangement, the perfect supercell gains nothing that matters in PBEsol, so the rearrangement is the defect's own, and reaches too far for this cell.", "The study goes on without counting those runs of the defect, so none of the numbers below is settled. That leaves no calculated state at a charge of +2, though one there may be stable. It may lie far lower, so any formation energy below may be far too high, and any charge beyond those that were calculated is a guess. As the Fermi level rises through the gap, the defect's charge goes from +1 to 0, then −1, then −2. (+1/0) lies 0.83 eV above the valence-band top and 4.21 eV below the conduction-band bottom: its hole traps itself on a single O (one with 2 Ba and 1 Ge neighbours). That comes from the closed shell's own orbital, counted from the band edge, which avoids the self-interaction that spreads such a carrier. This level moves with that edge, so HSE06's shift is no part of its depth. This study doesn't try the perfect crystal, which may trap a hole as deeply by itself. (0/−1) lies 4.34 eV above the valence-band top and 0.70 eV below the conduction-band bottom. (−1/−2) lies 4.78 eV above the valence-band top and 0.26 eV below the conduction-band bottom.", "At a charge of 0, it has 4 O at 2.06 to 2.12 Å, where Ba had 8 O at 2.67 to 3.00 Å (of which 4 O are now 3.40 to 4.01 Å away), and lies 1.1 Å off the site. At a charge of −1, with one unpaired electron and 57% of the atoms' spin on one Zn, it has 3 O at 2.05 to 2.25 Å, where Ba had 8 O at 2.67 to 3.00 Å (of which 5 O are now 3.18 to 3.63 Å away), and lies 0.7 Å off the site. At a charge of −2, it has 4 O at 2.61 to 2.88 Å and 1 Ge at 3.18 Å, where Ba had 8 O at 2.67 to 3.00 Å (of which 4 O are now 3.29 to 3.58 Å away), and lies 0.3 Å off the site. At a charge of +1 the defect has the trapped hole. 83% of its orbital is on one O. The O's bond to Ge, of 1.73 Å, lengthens by 0.08 Å, and its 2 bonds to Ba, of 2.71 Å, lengthen by 0.16 Å.", "Formation energy, not settled: 1.85 eV with the Fermi level in mid-gap (1.02 eV at the valence-band top and 0.89 eV at the conduction-band bottom), under the conditions of growth that favour the defect most, with chemical potentials, counted from the elements at 0 K, of −2.25 eV for Zn and −5.93 eV for Ba, in equilibrium with solid BaGe₄O₉ from the Materials Project and solid Zn₂GeO₄ from Alexandria. Under the conditions that favour it least, it costs 0.73 eV more.", "At a charge of +1 the defect can capture an electron from the conduction-band bottom, which frees 4.21 eV. Its luminescence isn't settled, since its levels aren't, so these numbers are only for information. The atoms then move, by 3.8 amu^½ Å in mass-weighted distance, and give 1.17 eV to phonons, so the emission peaks at 3.04 eV. Of that relaxation, 0.45 eV is the correction for the cell's size, mostly for the ions' polarisation beyond it. The motion and its forces are only those within the cell. By the forces that set off that motion, the phonons' mean energy is 54 meV, and so the Huang–Rhys factor is 22. That makes the band 0.59 eV wide at half its height in the cold, and 0.67 eV at 300 K. The two states' parabolas cross 2.0 eV up, which is the classical barrier to capture without light. Any error in HSE06's gap passes into these energies.", "At a charge of +2 at least one starting structure didn't settle, or rearranged the whole cell, and is left out. That near the conduction-band bottom, and at so high a charge, (−1/−2) may not lie in the gap at all, given the error of the correction for the cell's size.", "These further numbers aren't settled. A state at a charge of +2 isn't counted, since the whole cell rearranged. If it is counted, then by r²SCAN's own states, at +2, 0, −1 and −2, without the trapped one, (+2/0) lies 0.06 eV above the valence-band top."]}, "run_times": {"this_property": ["Our DFT code, r²SCAN single point (24 atoms, 24 k-points): 20 s on 4 vCPUs (AMD EPYC).", "Our DFT code, HSE06 single point (24 atoms, 16 k-points): 74 s on 16 vCPUs (AMD EPYC).", "Our DFT code, r²SCAN single point with band energies (24 atoms, 54 k-points, bands at 4 k-points): 30 s on 4 vCPUs (AMD EPYC).", "Our DFT code, r²SCAN DFPT Γ-point phonons, permittivity and Born charges with their ground state (24 atoms, 24 k-points, further k-points of its own for the field's response): 79 s on 16 vCPUs (AMD EPYC).", "pydefect, finite-size charge corrections, 27 runs: 2 to 4 s each on 4 vCPUs (AMD EPYC), summing to 73 s.", "Its runs, timed or not, include those on the perfect crystal, and any on an element, but not those behind its hull of competing phases."]}}